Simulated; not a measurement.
{"formula": "Mg2CoIn3", "space_group": "P6_3/mmc", "property": "electric field gradients and quadrupole couplings", "method": {"name": "r²SCAN", "program": "dft", "known_error": "In our tests on 74 crystals, none a known magnet or with a U, 83 quadrupole couplings lay typically 10% from the measured ones, but small ones can be far off, and in four salts with nearly degenerate d orbitals Fe's Mössbauer splittings were mostly 1.6 to 3 times too large."}, "notes": ["The gradients are for atoms at rest. Vzz is the tensor's principal value of largest size. A coupling is the size of eQVzz/h, for the isotope's tabulated quadrupole moment Q (Stone, IAEA, INDC(NDS)-0833, 2021).", "Spin–orbit coupling is left out, which can move the gradients at and beside In. In our tests it moved some heavy elements' by next to nothing, and Bi's in Bi₂Se₃ by over half.", "The gradients are those of the magnetic state, whose order, uneven filling of the orbitals or slight distortion can give a site a gradient or an asymmetry that the structure's symmetry forbids. Where it makes a site's atoms differ, the largest is given. An NQR line leaves out the hyperfine field of that order, which would split it.", "The remaining notes are on the crystal's structure and ground state.", "r²SCAN puts the magnetic metals Cr, Fe and Co too low in energy beside many of their compounds, so one that has been made can seem unstable, most of all where that element is among its competing phases.", "r²SCAN can give a metal moments that are too large, or that the real one lacks, and can choose the wrong order."], "caution": "Some of these results are doubtful; see the notes after them.", "structure": {"cell": {"a": 5.872, "c": 8.368}, "sites": [["Mg", "4f", "1/3", "2/3", 0.0576], ["Co", "2a", 0, 0, 0], ["In", "6h", 0.8344, 0.6688, 0.25]], "relaxed_in": "r²SCAN", "starting_structure": "a guess, made by putting other elements into a known structure and scaling its cell"}, "values": {"sites": {"Mg": {"Vzz_1e21_V_per_m2": -0.37, "asymmetry": 0.56, "isotope": "25Mg", "quadrupole_coupling_size_MHz": 1.8, "highest_NQR_line_MHz": 0.511}, "Co": {"Vzz_1e21_V_per_m2": -5.13, "asymmetry": 0.22, "isotope": "59Co", "quadrupole_coupling_size_MHz": 52.1, "highest_NQR_line_MHz": 11.1}, "In": {"Vzz_1e21_V_per_m2": -12.0, "asymmetry": 0.66, "Vzz_axis": "along c", "isotope": "115In", "quadrupole_coupling_size_MHz": 225, "highest_NQR_line_MHz": 36.1}}}, "ground_state": {"method": "r²SCAN", "program": "dft", "energy_above_hull_meV_per_atom": 198, "magnetic_order": "antiferromagnetic"}, "notes_on_the_results": {"notes": ["By Löwdin's projections, In's p orbital along the axis of Vzz holds 1.11 electrons, and the two across it 0.81 each on average. These counts move charge from anions to cations, so they compare only between sites with like neighbours, and to about 0.03 electron. In our tests such counts followed large changes of a gradient, but not always those of about 10%.", "At Mg and Co, a coarser mesh of k-points may change the gradient by up to a quarter, or by 0.04 × 10²¹ V/m² where it is small.", "The remaining notes are on the crystal's structure and ground state.", "In its magnetic order, a distortion strains the crystal by up to 0.6% and shifts atoms by up to 0.02 Å, which is averaged out in the structure that is given."]}, "run_times": {"this_property": ["r²SCAN single point with electric field gradients, 2 runs (24 atoms, spin-polarised): 3.6 min (200 k-points) and 4.0 min (400 k-points) on 16 vCPUs (AMD EPYC).", "r²SCAN single point (24 atoms, 300 k-points, spin-polarised): 4.0 min on 16 vCPUs (AMD EPYC).", "Together these used 3.1 vCPU-hours."]}}